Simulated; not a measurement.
{"formula": "Sc2Se3", "space_group": "P2_1/m", "property": "spin–orbit splittings at the band edges", "method": {"name": "r²SCAN with spin–orbit coupling", "program": "dft", "known_error": "In our tests on 11 semiconductors with no atom heavier than tellurium, r²SCAN's split-off energies were typically 5% under the measured ones (in Carrier and Wei, arXiv:cond-mat/0403409), while its gaps are usually too narrow, and its spin splittings have had only one test against measurement (Sakano et al., arXiv:1205.3005)."}, "notes": ["The bands, and so the gap, were made self-consistent with spin–orbit coupling, with no atom moved.", "The crystal has an inversion, which with time reversal keeps every level twofold, so no band's spins are split.", "Coordinates of k are in the reciprocal axes of the conventional cell.", "The remaining notes are on the crystal's structure and ground state.", "The gap in r²SCAN+rVV10 is typically 20 to 30% too narrow, by our tests."], "caution": "The crystal's structure or ground state is in some doubt; see the notes after the results.", "structure": {"cell": {"a": 6.682, "b": 3.848, "c": 9.649, "beta": 101.9}, "sites": [["Sc", "2e", 0.1386, 0.25, 0.1449], ["Sc", "2e", 0.2685, 0.25, 0.519], ["Se", "2e", 0.5189, 0.25, 0.3305], ["Se", "2e", 0.7583, 0.25, 0.0065], ["Se", "2e", 0.9535, 0.25, 0.6562]], "relaxed_in": "r²SCAN+rVV10", "starting_structure": "a calculated one from the Alexandria database"}, "values": {"r²SCAN_gap_without_the_coupling_eV": 1.25, "r²SCAN_gap_with_the_coupling_eV": 1.14, "valence_top_at": "Γ", "conduction_bottom_at": "zone-boundary point k = (0.5, 0.5, −0.5)", "valence_split_off_energy_eV": 0.41, "valence_spin_splitting_meV": 0, "valence_spin_splitting_coefficient_α_eV_Å": 0, "conduction_spin_splitting_meV": 0, "conduction_spin_splitting_coefficient_α_eV_Å": 0}, "measured": ["Measured on Sc2Se3 (Fddd): band gap 2.13 eV."], "ground_state": {"method": "r²SCAN+rVV10", "program": "dft", "energy_above_hull_meV_per_atom": 40, "magnetic_order": "none"}, "notes_on_the_results": {"notes": ["Without the coupling, the valence edge at Γ has three levels within 118 meV. With it, the second pair of levels there lies 69 meV lower than the first, and the third 449 meV lower. That fits one threefold level which the crystal field has split, with a split-off energy of 406 meV, though the levels' orbitals weren't examined.", "Without the coupling, the conduction edge isn't a threefold level that lies clear of the other bands, so it gets no split-off energy.", "The remaining notes are on the crystal's structure and ground state.", "The crystal lies 40 meV per atom above another structure of this formula, one from the Materials Project in space group Fddd."]}, "run_times": {"this_property": ["r²SCAN single point, 2 runs (10 atoms): 7 s (36 k-points) and 16 s (150 k-points) on 4 vCPUs (AMD EPYC).", "r²SCAN single point with band energies (10 atoms, 36 k-points, bands at 93 k-points): 8 s on 16 vCPUs (AMD EPYC).", "r²SCAN single point with band energies (10 atoms, 36 k-points, bands at 27 k-points): 12 s on 4 vCPUs (AMD EPYC).", "r²SCAN+SOC single point with band energies (10 atoms, 36 k-points, with a search for the band edges over many further k-points): 10 s on 16 vCPUs (AMD EPYC).", "Together these used 7.1 vCPU-minutes."]}}